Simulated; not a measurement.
{"formula": "Dy2S3", "space_group": "Pnma", "property": "Bader charges", "method": {"name": "r²SCAN, with Bader's analysis of the density", "program": "our DFT code", "known_error": "In our tests on ten compounds of lanthanides with 4f in the core, our DFT code's charge on the lanthanide was 0.03 to 0.08 e higher than VASP's, and no other element's differed by more."}, "notes": ["A Bader charge is not an oxidation state: in a salt it's usually smaller, and in an alloy it also counts how the atoms share the space.", "Our own script averages the atoms' charges, and gives any maximum of the density on a bond between two like atoms of a non-metal or metalloid to those atoms.", "The remaining notes are on the crystal's structure and ground state.", "A real form can lie above another if it is made at high pressure or temperature. DFT can also misrank two forms, as r²SCAN puts rutile above anatase, and hcp Co above bcc.", "Dy is calculated as trivalent, with its 4f electrons held in the core, so their moment and levels are left out. Its PAW file is pslibrary's, regenerated with an added f projector that was set by agreement with VASP."], "caution": "The crystal's structure or ground state is in some doubt; see the notes after the results.", "structure": {"cell": {"a": 7.303, "b": 3.876, "c": 15.158}, "sites": [["Dy", "4c", 0.1392, 0.25, 0.2049], ["Dy", "4c", 0.2661, 0.25, 0.9575], ["S", "4c", 0.0105, 0.25, 0.3927], ["S", "4c", 0.1521, 0.25, 0.7816], ["S", "4c", 0.377, 0.25, 0.5679]], "relaxed_in": "r²SCAN", "starting_structure": "a measured one from the Crystallography Open Database"}, "values": {"mean_charges_e": {"Dy": 1.96, "S": -1.31}, "mean_basin_volumes_Å3": {"Dy": 15.3, "S": 25.5}}, "ground_state": {"method": "r²SCAN", "program": "our DFT code", "energy_above_hull_meV_per_atom": 13, "magnetic_order_without_4f_moments": "none"}, "notes_on_the_results": {"notes": ["The remaining notes are on the crystal's structure and ground state.", "The crystal lies 13 meV per atom above another structure of this formula, one built by analogy with a form of Tm₂S₃, in space group Ia-3.", "At its size, the gap in r²SCAN is typically 20 to 40% too narrow, by our tests, and can be under half the real one."]}, "run_times": {"this_property": ["Our DFT code, r²SCAN single point with Bader charges (20 atoms, 96 k-points): 38 s on 4 vCPUs (AMD EPYC)."]}}